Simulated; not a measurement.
{"step": "HCOOH* → COOH* + H*", "covered_by": "Cl*, 6 in the cell, or 6.0 a nm²", "face": "Rh(111)", "about": "Part of a network of reactions for the thermal atomic layer deposition of Rh on itself. The slab was cut from the crystal at rev-vdW-DF2's lattice (a = 3.811 Å), and is 6.6 Å thick, with its lowest 50% of atoms held. In rev-vdW-DF2's tests of this slab with Cl, CO and an adatom, a finer k-mesh than the energies' moved an energy of adsorption by up to 0.01 eV (0.6%), a wider cell (where the site was the same) by 0.04 eV (2.1%), and more held layers by 0.06 eV (3.0%), where the percentages are of those energies' mean size. The clean slab has no moment in rev-vdW-DF2, but r²SCAN+rVV10 has a magnetic state that is 3 meV an atom lower, which isn't used.", "method": "Plane-wave PAW DFT in our DFT code. rev-vdW-DF2 made the structures and vibrations, from starts that learned potentials proposed, and r²SCAN+rVV10, optB88-vdW and RPBE are single points on those structures. optB88-vdW is close kin to rev-vdW-DF2, so their agreement shows little. RPBE has no dispersion, so it binds large fragments too weakly, to the slab and to each other. A star marks what is adsorbed. Energies are electronic, with no zero-point energy unless they say so. PET-MAD ran with D3 dispersion. The slab is Rh64, with its lowest 32 atoms held, in a cell of 1.01 nm² by 22.5 Å, with a dipole correction. Its k-mesh is 2×2 shifted for structures and 3×3 shifted for energies, which are extrapolated from a Gaussian smearing of 0.2 eV. Each energy had a search for lower electronic states. rev-vdW-DF2's also tested for a magnet, and the other methods have spin only where it found one. In a bond or a structure the slab's atoms are marked (s) and the layer's (l), and z is from the slab's highest atom under the layer alone. Atoms count as bonded within 1.22 times the sum of their covalent radii plus 0.1 Å, and hollows of different stacking aren't told apart. Wavenumbers are with the slab held still, so by the reduced mass the stretch of a bond to one of its atoms is too low, by up to about half where that atom is much the lighter. The layer is held still too, so the stretch of a heavy atom's bond to one of its light atoms can be several times too low. The layer's copies are spectators, and whatever the equation names is added to them. Every structure has that same count, which stay whole on the slab but are arranged anew, and its energy is taken against the layer alone, as its own search arranged it, which needn't be the lowest way. What is added can squeeze the spectators into the rest of a small cell, which can cost more than on a wide face at this coverage. Only a metal atom that is added, bare or in a complex, may bond to spectators, and not if one of its ligands is their like. Any other bond to one counts as another species, and so as another step. Whether such a layer would form, or last at a process's temperature, isn't tested here. Each reactant and product is at its lowest found, in a cell of its own with the whole layer.", "the_layer_alone_in_rev-vdW-DF2": {"copies_by_their_bonds": {"Cl to 3 Rh": 4, "Cl to 2 Rh": 2}}, "search": "The learned potential PET-MAD began 18 scans and 40 guesses with the bonds half made, tried tops in 64 further arrangements of the spectators, and refined the lowest. DFT tried 2 of its lowest paths, and a lower one may exist. Moves between sites, of the spectators too, are taken to be faster than the step.", "known_errors": ["Against 15 barriers of small molecules on Ru, Rh, Ir and NiAl, derived from measurements (three are those of functionals that match molecular beams, one of them RPBE), the mean absolute error was 0.41 eV (46% of the mean size) in rev-vdW-DF2, 0.50 (55%) in r²SCAN+rVV10, 0.35 (39%) in optB88-vdW and 0.16 (18%) in RPBE. On average rev-vdW-DF2 put the 7 from the gas 0.56 eV (77%) too low, the 5 splittings on the surface 0.29 eV (31%) too low and the 3 recombinations 0.28 eV (22%) too high. In rev-vdW-DF2, 29 differences between them of over 0.2 eV (0.87 on average) were 58% off, and 86% had the right sign. So rev-vdW-DF2 missed our pass mark (0.2 eV and 25%, with differences under 50% off and 85% right in sign). RPBE met it. Trends between faces are barely tested. No measured case had a halogen, a precursor or a large ligand, or was on Mo or a silicide.", "That check is of clean faces. Among spectators only two values were checked, water's binding among O on Ru and CO's barrier to burning among O on Rh (with 0.44 of a layer, against the measured 0.5), and the mean absolute error was 0.18 eV (20% of the mean size) in rev-vdW-DF2, 0.33 (37%) in r²SCAN+rVV10, 0.18 (21%) in optB88-vdW and 0.27 (30%) in RPBE. These are too few for a pass.", "A lower arrangement may exist. A fragment that is no step's reactant has seldom had such a start.", "Of 161 random states and tops on covered faces, a search twice as long from another seed found one lower by over 0.1 eV for 29 (18%), by 1.12 eV at most, and only a higher one for 25. It found one for 1 of the 2 that had none.", "In 14 random cases with no spin in the narrower cells, VASP's r²SCAN+rVV10 gave the saddles' heights over their two ends within 0.008 eV of this program's on average (1.0% of their mean size), and 0.04 eV at worst."], "outcome": "The top is a saddle that was converged on DFT's forces, with a negative curvature along its mode. DFT relaxations from its two sides gave the structures before and after it. Those could stop at 0.05 eV/Å, so either may be a shelf and no true minimum.", "top_above_the_reactants_eV": {"covered": {"rev-vdW-DF2": 0.52, "r²SCAN+rVV10": 0.52, "optB88-vdW": 0.6, "RPBE": 0.68, "range": "0.16 eV, 28% of their mean size (0.08 eV without RPBE)"}, "clean": {"rev-vdW-DF2": 0.46, "r²SCAN+rVV10": 0.41, "optB88-vdW": 0.49, "RPBE": 0.62}}, "top_above_the_free_molecule_eV": {"covered": {"rev-vdW-DF2": -0.17, "r²SCAN+rVV10": -0.41, "optB88-vdW": -0.18, "RPBE": 0.81, "range": "1.22 eV, 311% of their mean size (0.24 eV without RPBE)", "signs": "differ, but only by RPBE's"}, "clean": {"rev-vdW-DF2": -0.28, "r²SCAN+rVV10": -0.53, "optB88-vdW": -0.28, "RPBE": 0.53}}, "top_above_the_products_eV": {"covered": {"rev-vdW-DF2": 0.81, "r²SCAN+rVV10": 0.87, "optB88-vdW": 0.8, "RPBE": 0.79, "range": "0.08 eV, 10% of their mean size (0.07 eV without RPBE)"}, "clean": {"rev-vdW-DF2": 1.05, "r²SCAN+rVV10": 1.15, "optB88-vdW": 1.0, "RPBE": 1.03}}, "reaction_energy_eV": {"covered": {"rev-vdW-DF2": -0.29, "r²SCAN+rVV10": -0.35, "optB88-vdW": -0.2, "RPBE": -0.1, "range": "0.25 eV, 106% of their mean size (0.15 eV without RPBE)", "signs": "agree"}, "clean": {"rev-vdW-DF2": -0.59, "r²SCAN+rVV10": -0.75, "optB88-vdW": -0.5, "RPBE": -0.41}}, "rise_of_the_top_from_the_clean_face_eV": {"rev-vdW-DF2": 0.11, "r²SCAN+rVV10": 0.12, "optB88-vdW": 0.1, "RPBE": 0.27, "range": "0.17 eV, 113% of their mean size (0.02 eV without RPBE)", "signs": "agree"}, "rates": {"about": "By transition-state theory, at kT/h over the highest in free energy of the top and the two sides, with no tunnelling, diffusion or count of equivalent paths. Where two fragments meet, a constant is per site, and is to be multiplied by both coverages. The adsorbate's atoms vibrate harmonically on a rigid slab, with imaginary modes and those under 50 cm⁻¹ raised to that, which understates the entropy of what is loosely bound. They leave out the layer's own vibrations and the entropy of its arrangements.", "°C": [200, 300, 400], "forward": {"rev-vdW-DF2_zero_point_change_to_the_top_eV": -0.11, "rev-vdW-DF2_prefactor_over_the_top_at_300_°C_per_s": "9.0e+11", "log10_rate_constant_per_s": {"rev-vdW-DF2": [7.5, 8.3, 8.8], "r²SCAN+rVV10": [7.6, 8.4, 8.9], "optB88-vdW": [6.7, 7.6, 8.3], "RPBE": [5.8, 6.9, 7.6], "range": [1.8, 1.5, 1.3], "range_without_RPBE": [0.9, 0.8, 0.6]}}, "backward": {"rev-vdW-DF2_zero_point_change_to_the_top_eV": 0.01, "rev-vdW-DF2_prefactor_over_the_top_at_300_°C_per_s": "6.9e+12", "log10_rate_constant_per_s": {"rev-vdW-DF2": [4.0, 5.6, 6.7], "r²SCAN+rVV10": [3.4, 5.1, 6.3], "optB88-vdW": [4.2, 5.7, 6.8], "RPBE": [4.3, 5.8, 6.9], "range": [0.9, 0.7, 0.6], "range_without_RPBE": [0.8, 0.6, 0.5]}}, "from_the_gas": {"about": "Of an ideal gas that is trapped at every collision, and then either leaves or takes this step, on 15 sites a nm². It assumes a free way to where the path begins, which may be a ready hole in the layer, so the real chance may be orders of magnitude lower.", "collisions_per_site_and_s_at_10_Pa": [12000.0, 11000.0, 10000.0], "log10_chance_per_collision_if_the_way_in_is_free": {"rev-vdW-DF2": [-2.5, -2.8, -3.0], "r²SCAN+rVV10": [-0.2, -0.8, -1.3], "optB88-vdW": [-2.4, -2.7, -3.0], "RPBE": [-12.9, -11.4, -10.3], "range": [12.7, 10.6, 9.0], "range_without_RPBE": [2.3, 2.0, 1.7]}}}, "in_rev-vdW-DF2": {"apart": {"HCOOH*": "O to 1 Rh", "H*": "H to 3 Rh", "COOH*": "O to 1 Rh; C to 1 Rh"}, "along_the_path": {"before": {"eV_against_the_top_on_the_structures_mesh": -0.08, "parting_C2–H3_Å": 1.12, "bonded": "O to 1 Rh"}, "top": {"eV_against_the_top_on_the_structures_mesh": 0.0, "parting_C2–H3_Å": 1.32, "bonded": "O to 1 Rh; C to 1 Rh; H to 1 Rh"}, "after": {"eV_against_the_top_on_the_structures_mesh": -0.55, "parting_C2–H3_Å": 2.52, "bonded": "O to 1 Rh; C to 1 Rh; H to 3 Rh"}}, "at_the_top": {"bonds_to_the_slab_Å": {"O1–Rh(s)": [2.15], "C2–Rh(s)": [2.11], "H3–Rh(s)": [1.68]}, "own_bonds_Å": {"O1–C2": 1.26, "C2–H3": 1.32, "C2–O4": 1.32, "O4–H5": 1.01}, "bader_charge_e": -0.09, "bader_charges_e": {"O1": -1.04, "C2": 1.38, "H3": 0.06, "O4": -1.08, "H5": 0.59}, "work_function_eV": {"the_layer_alone": 5.45, "with_it": 5.67}, "wavenumbers_cm-1": "111i 100 156 189 283 345 656 779 794 1018 1129 1312 1483 1749 2959", "to_the_nearest_spectators_Å": ["H5–Cl(l) 2.04", "H3–Cl(l) 2.53", "H5–Cl(l) 3.26"], "structure_Å": "O1 0.00 0.00 2.05; C2 -1.26 0.08 2.01; H3 -1.93 -0.97 1.58; O4 -1.91 0.62 3.02; H5 -2.90 0.45 2.89; Rh(s) 0.59 -0.25 0.00; Rh(s) -2.08 -0.22 0.09; Cl(l) -4.69 -0.36 2.37; Cl(l) -2.08 -3.48 1.86; Cl(l) -4.11 3.33 1.97"}}, "notes": ["On the clean face, the saddle's mode hardly changes the reacting C–H distance, so it's mainly another motion, such as a turn, a slide or an approach to the slab.", "In RPBE the reactant lies above the free molecule at this structure, so barriers and rates from that state mean little there."], "doubts": ["The barrier to getting through the layer from the gas has no estimate here, and may be what limits this step.", "Some of these results are doubtful; see the notes after them."], "notes_on_the_results": {"doubts": ["In rev-vdW-DF2 1 of 5 starts of HCOOH* on the clean face didn't stay as they were. The lowest of those became COOH* + H*, 0.43 eV below the given state, which may be short-lived."]}, "run_times": ["a search for a fragment's layers with the learned potential PET-MAD (80 atoms): 1,320 s on 16 vCPUs (AMD EPYC).", "anneals by molecular dynamics, and relaxations with a learned potential, and not DFT (70 atoms): 82 s on one shared H100.", "relaxations with a learned potential, and not DFT (70 atoms): 1 s on one shared H100.", "rev-vdW-DF2 relaxation of a slab in our DFT code, 4 runs (70 atoms): 43 to 54 s each on 16 vCPUs (AMD EPYC).", "rev-vdW-DF2 single point on a slab in our DFT code, with a search for lower electronic states, 3 runs (70 to 75 atoms): 22 to 478 s each on 16 vCPUs (AMD EPYC, Intel Xeon).", "a search for a fragment's poses with the learned potential PET-MAD (69 atoms): 564 s on 16 vCPUs (AMD EPYC).", "a search for a step's saddles with the learned potential PET-MAD, 2 runs (69 to 75 atoms): 1,164 to 1,888 s each on 16 vCPUs (AMD EPYC).", "a search for a fragment's poses among spectators with the learned potential PET-MAD (75 atoms): 497 s on 16 vCPUs (AMD EPYC).", "rev-vdW-DF2 search for a saddle and its ends in our DFT code, with the learned potential PET-MAD choosing the steps (75 atoms): 619 s on 16 vCPUs (AMD EPYC).", "r²SCAN+rVV10 single point on a slab in our DFT code, with a search for lower electronic states, 2 runs (70 to 75 atoms): 106 to 205 s each on 16 vCPUs (AMD EPYC).", "optB88-vdW single point on a slab in our DFT code, with a search for lower electronic states, 2 runs (70 to 75 atoms): 40 to 150 s each on 16 vCPUs (AMD EPYC).", "RPBE single point on a slab in our DFT code, with a search for lower electronic states, 2 runs (70 to 75 atoms): 27 to 171 s each on 16 vCPUs (AMD EPYC).", "rev-vdW-DF2 force constants of an adsorbate by finite differences in our DFT code (75 atoms): 611 s on 16 vCPUs (Intel Xeon)."]}